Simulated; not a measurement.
{"formula": "CaLaPS", "space_group": "R3m", "property": "refractive index and optical absorption", "method": {"name": "r²SCAN+rVV10 by independent particles, moved to HSE06's gap, without excitons, local fields, phonons or spin–orbit coupling", "program": "dft", "known_error": "In our tests on 54 crystals with direct gaps over 1.2 eV, it missed the refractive index measured below the gap by 3% on average, while Abbe numbers were about a quarter too high, and absorption near the edge was often only half the measured."}, "notes": ["r²SCAN+rVV10 misplaces the f levels of La, so the transitions from or to them are unreliable.", "The onsets share the error of HSE06's gap. In our tests on 150 semiconductors to which it gave 1 to 4 eV, HSE06 missed the measured gap by 0.3 eV on average, and was up to about 1 eV too narrow in ionic ones.", "Coordinates of k are in the reciprocal axes of the conventional cell.", "The remaining notes are on the crystal's structure and ground state.", "The gap in r²SCAN+rVV10 is typically 20 to 30% too narrow, by our tests."], "values": {"refractive_index_at_long_wavelengths": 2.74, "electronic_permittivity": 7.52, "refractive_index_at_589_nm": 3.41, "refractive_index_at_589_nm_by_polarisation": {"across c": 3.38, "along c": 3.49}, "birefringence_at_long_wavelengths": 0.096, "birefringence_at_589_nm": 0.11, "abbe_number": null, "onset_of_direct_absorption_at_1_per_μm_eV": 1.83, "onset_above_band_gap_eV": 0.38, "onset_of_direct_absorption_at_10_per_μm_eV": 2.1, "direct_absorption_at_589_nm_per_μm": 10, "efficiency_of_an_ideal_solar_cell_0.5_μm_thick_by_direct_absorption_percent": 19.5}, "structure": {"cell": {"a": 4.196, "c": 20.209}, "sites": [["Ca", "3a", 0, 0, 0], ["La", "3a", 0, 0, 0.4949], ["P", "3a", 0, 0, 0.7492], ["S", "3a", 0, 0, 0.2504]], "relaxed_in": "r²SCAN+rVV10", "starting_structure": "a calculated one from the Alexandria database"}, "ground_state": {"method": "r²SCAN+rVV10", "program": "dft", "energy_above_hull_meV_per_atom": 77, "magnetic_order": "none"}, "notes_on_the_results": {"notes": ["Every transition is moved up by 0.42 eV, which makes the least direct gap 1.82 eV, as in HSE06. The band gap in HSE06 is 1.44 eV, and without phonons nothing is absorbed between the two.", "The transition across r²SCAN+rVV10's least direct gap, at the zone-boundary point k = (0, 0.5, 1), is weak: its Kane energy 2|p|²/m is 0.93 eV, as a mean over polarisations (1.4 across c and 0.00 along c). The first transition at that point whose mean Kane energy is 1 eV or more lies 0.24 eV higher.", "Some polarisation reaches 1 per μm at 1.82 eV, and at 1.95 eV all of them do, a spread of 0.12 eV. By axis, it is first reached at 1.82 eV across c and 1.95 eV along c.", "Up to 9 eV, the mean ε₂, smoothed by 0.1 eV, has peaks of 6.8 at 3.2 eV, 8.1 at 4.5 eV, 8.8 at 6.1 eV and 7.5 at 7.3 eV.", "Light of 589 nm lies above the direct gap, so the index there is the real part of a complex one, which we haven't tested and which can change fast with the wavelength. The mean index doesn't rise from 656 nm to 486, where it is 3.35 and 3.11, so it has no Abbe number.", "Sunlight (AM1.5G) offers 31.2 mA/cm² above the band gap of 1.44 eV, of which a film 500 nm thick on a mirror, with no reflection at its front, absorbs 18.8 by direct transitions. With only the radiative loss of a perfect absorber with that gap, a film's efficiency would be 19.5%. With so indirect a gap a real film also absorbs with a phonon's help, as silicon does, and could be far more efficient."]}, "run_times": {"this_property": ["HSE06 single point with band energies (4 atoms, 196 k-points, bands at 2 k-points): 17 s on 16 vCPUs (AMD EPYC).", "r²SCAN+rVV10 single point with independent-particle optics (4 atoms, 196 k-points, 53 bands, k·p interpolation between the k-points): 21 s on 4 vCPUs (AMD EPYC).", "r²SCAN+rVV10 single point with independent-particle optics (4 atoms, 196 k-points, 1 k-point for the optics, 24 empty bands): 14 s on 4 vCPUs (AMD EPYC).", "Together these used 6.9 vCPU-minutes."]}}